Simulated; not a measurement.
{"formula": "CsCl", "space_group": "Pm-3m", "property": "sound speeds, the Debye temperature, and rough estimates of the thermal conductivity", "method": {"name": "Christoffel's equation for sound, starting from the crystal as relaxed in r²SCAN+rVV10", "program": "dft", "run_in": "r²SCAN+rVV10", "by_quantity": ["Debye temperature, longitudinal speed of sound, transverse speed of sound: r²SCAN+rVV10, from the elastic constants"], "in_general": "The elastic constants, from strained cells in the ground state's own method, give the speeds and the Debye temperature. Cahill's model gives the conductivity of a glass, and Slack's formula a rough one for the crystal, with no scattering calculated and the anharmonicity guessed from Poisson's ratio. In our test on 51 measured crystals, with r²SCAN's elastic constants, Slack's was typically off by a factor of 2.6, either way. The ground state's own program gives the stresses. Our own scripts fit the elastic constants to them, and apply the published formulas."}, "values": {"longitudinal_sound_speed_of_a_polycrystal_in_km/s": 3.06, "shear_sound_speed_of_a_polycrystal_in_km/s": 1.77, "Debye_mean_of_the_sound_speeds_in_km/s": 1.97, "highest_sound_speed_in_any_direction_in_km/s": 3.14, "lowest_sound_speed_in_any_direction_in_km/s": 1.71, "acoustic_impedance_of_a_polycrystal_in_MRayl": 12.6, "Debye_temperature_from_the_elastic_constants_in_K": 181, "least_lattice_thermal_conductivity_at_300_K_by_Cahill's_model_in_W/(m_K)": 0.34, "lattice_thermal_conductivity_at_300_K_by_Slack's_formula_in_W/(m_K)": 4.9}, "structure": {"cell": {"a": 4.085}, "sites": [["Cs", "1a", 0, 0, 0], ["Cl", "1b", 0.5, 0.5, 0.5]], "relaxed_in": "r²SCAN+rVV10", "starting_structure": "a measured one from the Crystallography Open Database"}, "notes_on_the_results": {"notes": ["Sound, from the elastic constants by the DFT code's r²SCAN+rVV10: in a polycrystal 3.06 km/s lengthwise and 1.77 in shear, from a bulk modulus of 21.2 GPa, a shear modulus of 12.9 GPa and a density of 4.10 g/cm³. Its acoustic impedance is 12.6 MRayl.", "The three waves' speeds in km/s are 3.14, 1.71 and 1.71 along a. Over all directions they range from 1.71 to 3.14.", "Debye temperature: 181 K, from a mean speed of 1.97 km/s, which is over the single crystal's directions and weights the slowest waves most.", "Cahill's model gives 0.34 W/(m K) at 300 K for the conductivity that its lattice would have as a glass, which is roughly the least that it could have.", "Slack's formula gives 4.9 W/(m K) at 300 K, for 2 atoms in the primitive cell and a Grüneisen parameter of 1.49, which is only guessed from Poisson's ratio, 0.25. No scattering of phonons was calculated."]}, "run_times": {"this_calculation": ["r²SCAN+rVV10 relaxation in a fixed cell for the elastic constants, 2 runs (2 atoms, 256 k-points, 1 step): 4 to 7 s each on 4 vCPUs (Intel Xeon)."]}}